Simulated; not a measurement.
{"property": "adsorption energy", "adsorbate": "SiMe3(OH)", "adsorbate_name": "hydroxytrimethylsilane", "adsorbate_formula": "C3H10OSi", "surface": "amorphous SiO₂ with 4.1 OH per nm²", "series": ["Adsorption of trimethylsilyl compounds, Me3SiX, on amorphous SiO₂ with 4.1 OH per nm², changing the group X", "Adsorption of SiMe3(OH) on hydroxylated amorphous oxides, changing the oxide", "Adsorption of SiMe3(OH) on hydroxylated SiO₂, changing its form and face", "Adsorption of SiMe3(OH) on the metals, nitrides and oxides that meet in selective deposition, changing the surface"], "definition": "The energy of the slab with one adsorbate, less those of the relaxed clean slab and the free adsorbate, so that a negative one means binding. It has no zero-point, thermal or spin–orbit term.", "method": "Plane-wave PAW DFT, with a dipole correction and Gaussian smearing of 0.01 eV, extrapolated to none. r²SCAN+rVV10 relaxed the slabs at a cutoff of 570 eV with the Γ point. rev-vdW-DF2, RPBE-D3, HSE06-D3 and ωB97M-V are self-consistent single points on those structures, at 510 eV (570 for ωB97M-V). D3 is the dftd3 library's, with zero damping for RPBE and Becke–Johnson damping for HSE06. The free adsorbate is in a box, at Γ, relaxed from a conformer that the learned potential OrbMol chose. The DFT code's cutoffs are the middle of a smooth edge, and its single points have its search for lower electronic states. The slab's runs have no spin, and that with the adsorbate was tested for a magnetic state.", "slab": "The slab was cut from a glass that the learned potential PET-MAD-S 1.6 quenched from the melt, and that r²SCAN+rVV10 relaxed to zero stress. Its lower part is held, and the cut bonds there are capped with H or OH. That potential chose which silanols to condense, and annealed the top, and r²SCAN+rVV10 then chose among several forms. Its cell has 60 O, 29 Si and 12 H, and one adsorbate on one side, which is 0.69 per nm².", "search": "The learned potential PET-MAD with D3 and another learned potential proposed poses from 240 starts and 48 further moves. DFT took a few steps in 10 trials, and went on to relax 4. The search was for the whole molecule, and didn't look for its reactions, whose products may lie much lower. Starts were put in contact, so a barrier may lie between the gas and a structure here.", "known_errors": "Against 14 measured energies of small molecules on hydroxylated silica, r²SCAN+rVV10 failed our check. It missed them by 0.51 eV on average (95% of their mean), mostly binding too strongly, and changes between like cases by 0.30 eV (326%). The other methods' errors in the energies were 83% in rev-vdW-DF2, 78% in RPBE-D3, 101% in HSE06-D3 and 93% in ωB97M-V. All but one of those cases set a powder against the best site of a small patch of glass, which has deep hollows and strained Si. They leave out additions across a Si–O bond, by a rule made after the first results. On quartz, the one crystal, r²SCAN+rVV10's error was 5%. None of those adsorbates had Si. In 76 adsorptions of molecules on silicon and, less often, its oxide and nitride, mostly weak ones, the mean differences from our values corrected to CCSD(T) were 8% (0.05 eV) for r²SCAN+rVV10, 10% for rev-vdW-DF2, 12% for ωB97M-V, 15% for RPBE-D3 and 17% for HSE06-D3. In 70 random cases, two searches that were at least as thorough as this one differed by over 0.05 eV in five (by up to 1.2 eV, or about 50%), and in a sixth only one of them found a minimum with the molecule whole. So a lower structure is missed in a few per cent or more. In 25 cases, 1.3 to 2 times the area moved the energy by 0.02 eV on average (1%), and 0.19 at most. In 27 cases on nine crystalline faces, a slab half as thick again moved it by 0.01 eV on average (1%) and 0.08 at most, but on rutile TiO₂(110) the thickness moved it by up to 0.3 eV (12%). ", "notes": ["This is one patch of 1.5 nm² of one glass, whose sites differ from each other and from other patches'. It has strained small rings, and hollows about 5 Å deep.", "The energies here count from a higher, metastable form."], "adsorption_energy_eV": {"r²SCAN+rVV10": -1.13, "rev-vdW-DF2": -1.09, "RPBE-D3": -1.07, "HSE06-D3": -1.23, "ωB97M-V": -1.11}, "agreement": "The 5 functionals agree on the sign. They span 0.16 eV, or 14% of r²SCAN+rVV10's value.", "log10_of_the_desorption_rate_per_s": {"about": "Only an estimate, which takes the binding energy for the barrier. Its prefactor of 1e16 per second is assumed, and could be off by two or three powers of ten. Each 0.1 eV of error in the energy is about another, and r²SCAN+rVV10 mostly binds too strongly, so the true rate is probably higher, and may lie outside the range. A reaction may come first.", "150 °C": {"r²SCAN+rVV10": 3, "range_over_the_functionals": [1, 3]}, "300 °C": {"r²SCAN+rVV10": 6, "range_over_the_functionals": [5, 7]}}, "in_r²SCAN+rVV10": {"geometry": {"about": "A bond here is a distance within 0.4 Å of the sum of two covalent radii, or 0.3 Å with H.", "binding": "No atom of it is within bonding distance of the surface. It donates 1 hydrogen bond and accepts 1 hydrogen bond.", "hydrogen_bonds_ang": [{"surface O–H···O": 1.6}, {"adsorbate O–H···O": 1.88}], "height_of_its_lowest_C_over_the_outermost_O_ang": -1.05, "its_most_changed_bonds_free_and_adsorbed_ang": {"Si–O": [[1.657, 1.683]], "O–H": [[0.958, 0.971]], "Si–C": [[1.867, 1.857], [1.867, 1.863], [1.858, 1.856]]}, "largest_move_in_the_slab_but_for_H_ang": {"O": 0.08}, "shortest_distance_to_its_periodic_images_ang": 7.73}, "parts_of_the_energy_eV": {"straining_the_slab": 0.09, "straining_the_adsorbate": 0.03, "joining_the_two_in_those_shapes": -1.25}, "rVV10's_term_within_the_whole_eV": -0.35, "bader_charges_e": {"net_on_the_adsorbate's_atoms": 0.04, "at_its_closest_bonds_before_and_after": {"surface H (which had bonds to 1 O)": [0.62, 0.67], "adsorbate O (which had bonds to 1 H and 1 Si)": [-1.43, -1.46], "adsorbate H (which had bonds to 1 O)": [0.58, 0.63], "surface O (which had bonds to 1 H and 1 Si)": [-1.44, -1.44]}}, "dipole_of_the_free_adsorbate_debye": 1.27, "shift_of_the_vacuum_level_on_adsorption_eV": -0.11, "structure": {"about": "In Å, from the slab's nearest atom, with z along the outward normal.", "cell_ang": [[12.048, 0.0, 0.0], [-0.184, 12.041, 0.0], [0.0, 0.0, 32.0]], "adsorbate": ["Si 2.56 -1.14 0.58", "C 3.88 -1.72 -0.59", "H 4.85 -1.65 -0.11", "H 3.90 -1.11 -1.50", "H 3.74 -2.77 -0.88", "C 2.51 -2.22 2.09", "H 1.74 -1.90 2.79", "H 3.47 -2.21 2.62", "H 2.31 -3.27 1.82", "C 2.81 0.65 1.00", "H 3.75 0.79 1.53", "H 2.86 1.27 0.10", "H 2.01 1.04 1.63", "O 1.05 -1.20 -0.15", "H 0.58 -2.05 -0.13"], "nearest_atoms_of_the_slab": ["H 0.00 0.00 0.00", "O -0.47 -3.59 -0.02", "H -0.60 -4.08 0.79", "O -0.68 0.74 0.07", "O 2.22 2.62 -2.03", "O 7.55 -1.79 0.46", "O 1.97 0.03 -3.11", "O 3.19 -4.98 -2.46", "O -1.06 -2.72 -2.34", "O 6.52 -3.85 -0.76", "Si -1.48 -3.86 -1.29", "O 2.20 -2.64 -3.51", "Si 7.65 -2.71 -0.84", "H 7.85 -0.86 0.34", "O 0.40 3.19 -0.32", "O 7.40 -1.81 -2.20", "Si 1.42 3.89 -1.36", "O 5.01 -5.91 -0.79", "Si 1.43 1.57 -3.00", "Si 2.26 -4.27 -3.59", "Si 1.56 -1.24 -4.06", "Si 3.81 -6.33 -1.77", "Si -0.60 2.02 -0.90", "Si 6.40 -5.33 -1.35", "O -0.08 1.59 -2.40", "O 2.54 4.93 -0.85", "H -2.45 0.36 0.13"]}}, "orbital_levels_from_the_vacuum_eV": {"about": "A thin slab's edges differ from a thick crystal's, and may be those of either face. An empty level within 1.2 eV of the vacuum is left out.", "r²SCAN+rVV10": {"clean_slab_over_the_whole_zone": {"highest_filled": -8.15, "lowest_empty": -1.94}, "free_adsorbate": {"highest_filled": -6.87}, "with_the_adsorbate_on_the_mesh": {"highest_filled": -7.21, "lowest_empty": -1.82, "shares_of_those_on_the_adsorbate": [0.97, 0.05]}}, "HSE06": {"clean_slab_over_the_whole_zone": {"highest_filled": -9.09, "lowest_empty": -1.75}, "free_adsorbate": {"highest_filled": -7.61}, "with_the_adsorbate_on_the_mesh": {"highest_filled": -7.88, "lowest_empty": -1.6, "shares_of_those_on_the_adsorbate": [0.98, 0.06]}}}, "runs_below": "They are those on the slab with its adsorbate, and any that ran out of memory. The references' had like inputs, and are left out with their warnings. The first steps were stopped after six on purpose, which the DFT code can call a failure.", "run_times": ["relaxations with a learned potential, and not DFT (116 atoms): 53 s on one shared H100.", "search for poses with the learned potential PET-MAD-S 1.6.0 and D3 (116 atoms): 1,150 s on 16 vCPUs (Intel Xeon).", "r²SCAN+rVV10 first steps from several poses in the DFT code, 3 runs (116 atoms): 215 to 278 s each on 8 vCPUs (AMD EPYC, Intel Xeon).", "r²SCAN+rVV10 relaxation, 4 runs (116 atoms): 25 to 183 s each on 8 vCPUs (AMD EPYC).", "r²SCAN+rVV10 single point, 2 runs (116 atoms): 76 to 326 s each on 8 vCPUs (AMD EPYC, Intel Xeon).", "rev-vdW-DF2 and RPBE single points (116 atoms): 34 s on 8 vCPUs (AMD EPYC).", "HSE06 single point (116 atoms): 11 s on one H200.", "ωB97M-V single point (116 atoms): 17 s on one H200."]}